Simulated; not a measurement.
{"formula": "Tl2ZrTe3", "space_group": "P2_1/m", "property": "orbital make-up of the electronic states", "method": {"name": "r²SCAN+rVV10, with Löwdin's projections of the states", "program": "our DFT code", "known_error": "In our tests on 61 crystals, our DFT code and VASP agreed within 0.05 eV on a centre and 1 point on a share nine times in ten, but another choice of orbitals often changes a share by 10 to 60% of itself, and typically moves a centre by 0.1 eV, or by 0.3 for an early metal's d and 0.7 for a metal's p."}, "notes": ["Our DFT code projects the states on free atoms' orbitals, made orthogonal by Löwdin's method, and our own script averages over energy, so counts and shares are approximate.", "A shell's centre is the mean energy of the middle 80% of its filled states, over all its element's atoms, and its marks are the means around their 10% and 90% points. Its count includes its share of the bonds, so a formally empty shell has one too.", "Energies are from the valence-band top, and states are counted down to −17 eV. A shell may have gaps between its marks, so its centre is a mean and needn't be a level. Weight in a distant band can pull a mark far out, and the centre too.", "The shares of the highest filled and the lowest empty state are means over any states that are degenerate with them. Those within 0.3 eV can differ, since a flatter band nearby can outweigh that state.", "The rest of the states lies in shells that aren't named, such as most elements' outer s, or in no orbital, as between the atoms. Most metals' empty p shells aren't projected on, so their neighbours' counts and shares take in part of that weight.", "These states are calculated without spin–orbit coupling, which would split Te 5p and Tl 6p, and could mix or swap the make-up of the band edges.", "The remaining notes are on the crystal's structure and ground state.", "The ground state's two gaps alone don't show whether spin–orbit coupling has inverted the bands."], "caution": "The crystal's structure or ground state is in some doubt; see the notes after the results.", "structure": {"cell": {"a": 8.409, "b": 4.187, "c": 11.319, "beta": 95.59}, "sites": [["Tl", "2e", 0.0688, 0.25, 0.1531], ["Tl", "2e", 0.7464, 0.25, 0.5008], ["Zr", "2e", 0.4069, 0.25, 0.8302], ["Te", "2e", 0.1152, 0.25, 0.6864], ["Te", "2e", 0.4393, 0.25, 0.2982], ["Te", "2e", 0.6994, 0.25, 0.0116]], "relaxed_in": "r²SCAN+rVV10", "starting_structure": "a calculated one, made by putting other elements into a structure from the Materials Project or the Crystallography Open Database and relaxing it with the learned potential PET-OMat"}, "values": {"filled_shells": {"Tl 6s": {"electrons_per_atom": 1.9, "centre_eV": -5.39, "lower_mark_eV": -7.0, "upper_mark_eV": -1.6}, "Tl 6p": {"electrons_per_atom": 1.1, "centre_eV": null, "lower_mark_eV": null, "upper_mark_eV": -1.6}, "Zr 4d": {"electrons_per_atom": 2.8, "centre_eV": -2.94, "lower_mark_eV": null, "upper_mark_eV": -1.4}, "Te 5s": {"electrons_per_atom": 1.7, "centre_eV": -11.34, "lower_mark_eV": -12.2, "upper_mark_eV": -9.1}, "Te 5p": {"electrons_per_atom": 4.4, "centre_eV": -2.76, "lower_mark_eV": -5.1, "upper_mark_eV": -1.3}}, "shares_within_0.3_eV_of_the_valence_band_top_percent": {"Te 5p": 56, "Zr 4d": 21, "Tl 6s": 17, "Tl 6p": 3, "Te 5s": 1, "the rest": 2}, "shares_within_0.3_eV_of_the_conduction_band_bottom_percent": {"Zr 4d": 76, "Te 5p": 14, "Tl 6p": 2, "Tl 6s": 2, "Te 5s": 1, "the rest": 6}, "shares_of_the_highest_filled_state_percent": {"Zr 4d": 54, "Te 5p": 30, "Tl 6s": 10, "Tl 6p": 3, "Te 5s": 1, "the rest": 3}, "shares_of_the_lowest_empty_state_percent": {"Zr 4d": 80, "Te 5p": 9, "Tl 6p": 2, "Te 5s": 1, "Tl 6s": 1, "the rest": 8}}, "ground_state": {"method": "r²SCAN+rVV10", "program": "our DFT code", "energy_above_hull_meV_per_atom": 0, "magnetic_order": "none"}, "notes_on_the_results": {"notes": ["Part of Tl 6p lies far down, among the s bands, which pull its lower mark down to −11.5 eV, and can pull its centre too, which comes out at −4.59 eV, so neither is given as a value.", "Part of Zr 4d lies far down, among the s bands, which pull its lower mark down to −7.5 eV, so that isn't given as a value.", "The remaining notes are on the crystal's structure and ground state.", "In r²SCAN+rVV10, a gap as narrow as this crystal's is often half the real one, or less."]}, "run_times": {"this_property": ["Our DFT code, r²SCAN+rVV10 single point with density of states (12 atoms, 84 k-points, 455-point k-mesh for the density of states): 66 s on 16 vCPUs (Intel Xeon)."]}}